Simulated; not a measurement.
{"formula": "ZnMnO(PO4)", "space_group": "C2/c", "property": "lattice thermal conductivity", "of": {"temperature_K": 300}, "method": {"name": "the phonons' Boltzmann equation with three-phonon, four-phonon and isotope scattering but none by spins, and wave-like tunnelling between branches, on forces from r²SCAN+U", "program": "The DFT code, phono3py 4.13 and FourPhonon 1.3, with our own scripts for the force constants", "known_error": "In our test of r²SCAN near 300 K on 7 crystals with such strongly damped phonons, it was typically a factor of 1.4 from the measured value, and mostly too low. None of those was a metal or a magnet, or held hydrogen."}, "notes": ["The crystal is taken as perfectly ordered, and any mixing of its elements on one kind of site, as in a solid solution, would usually lower the conductivity, and greatly if their masses differ widely.", "The conductivity is a mean over directions, for the perfect lattice as it is at 0 K, whether or not that survives to this temperature.", "The force constants were fitted to the forces in 46 randomly displaced supercells, with Born charges found by perturbation theory with PBEsol+U, on the crystal as relaxed in that, with a U of 3.9 eV on Mn.", "The forces are those of the antiferromagnetic state that was calculated, at 0 K. Heat that the spins carry is left out, and so is their scattering of phonons. That scattering would lower the lattice's part, above all where the spins are disordered. In our test at 300 K, MnF₂, MnO and MnTe, and NiO and Fe₂O₃ with a U, came out at 0.7 to 1.4 times their measured conductivities, but Cr₂O₃ at 3.4 times.", "The strongest bonds set the cubic forces' share, which says little of a loosely held atom.", "The carriers' medians are weighted by the heat that each mode carries, and that of the free path needn't be the product of the other two. These medians follow whichever modes still carry the heat, so more scattering can raise them.", "Branches are counted from the lowest at each wavevector.", "The phonons' mesh has 490 wavevectors, and a listed mode's share of the heat is that of all its equivalent wavevectors together. The modes nearest Γ also stand for the longer waves that the mesh misses, so their shares, and those of the lowest frequencies, depend on the mesh. The four-phonon rates are sampled at random, so the lifetime and share of a mode that is scattered mostly that way can be far off.", "Tunnelling between branches is in the conductivity, and is left out of the shares of the heat and of the medians.", "An element's sites are numbered in the order in which the structure lists them.", "The heat capacity and the diffusivity too are the vibrations' alone.", "Wavevectors q are in the reciprocal axes of the conventional cell. After ≡ comes the shortest equivalent one.", "The remaining notes are on the crystal's structure and ground state.", "In our tests on oxides, the gap in r²SCAN with a U missed measured ones by 0.5 eV on average, and was about as often too wide as too narrow.", "r²SCAN+U can choose the wrong magnetic order, or give one to a crystal that really has none."], "caution": "Some of these results are doubtful; see the notes after them.", "values": {"conductivity_W_per_m_K": 1.9, "conductivity_by_axis_W_per_m_K": {"a": 2.2, "b": 1.4, "c": 2.1}, "isotopically_pure_conductivity_W_per_m_K": 1.9, "conductivity_in_100_nm_grains_W_per_m_K": 1.8, "conductivity_by_axis_within_one_100_nm_grain_W_per_m_K": {"a": 2.0, "b": 1.4, "c": 2.0}, "frequency_below_which_heat_is_carried_in_100_nm_grains_cm-1": {"50%": 138, "90%": 612}, "percent_of_heat_by_the_lowest_three_branches_in_100_nm_grains": 28, "lattice_thermal_diffusivity_mm2_per_s": 0.76, "isochoric_heat_capacity_MJ_per_m3_K": 2.53, "heat_carriers": {"median_free_path_nm": 2.0, "median_speed_km_per_s": 2.4, "median_lifetime_ps": 0.88, "percent_of_heat_capacity_that_carries_half_the_heat": 5.7}, "frequency_below_which_heat_is_carried_cm-1": {"50%": 131, "90%": 547}, "percent_of_heat_by_frequency_cm-1": {"0 to 100": 41, "100 to 200": 23, "200 to 300": 10, "300 to 400": 11, "400 to 500": 3, "500 to 600": 1, "600 to 700": 3, "700 to 800": 4, "over 800": 2}, "percent_of_heat_by_branch": {"1": 10, "2": 15, "3": 5, "4": 9, "5": 4, "6": 3, "7 to 48": 54}, "modes_that_carry_the_most_heat": [{"branch": 2, "at": "q = (0, 0, 1/7)", "equivalent_wavevectors": 2, "frequency_cm-1": 29, "speed_km_per_s": 4.8, "lifetime_ps": 12, "percent_of_heat": 3.2}, {"branch": 4, "at": "q = (1/7, 0, 0)", "equivalent_wavevectors": 2, "frequency_cm-1": 50, "speed_km_per_s": 6.0, "lifetime_ps": 7.1, "percent_of_heat": 2.9}, {"branch": 2, "at": "q = (0, 1/5, 0)", "equivalent_wavevectors": 2, "frequency_cm-1": 32, "speed_km_per_s": 3.7, "lifetime_ps": 10, "percent_of_heat": 1.9}, {"branch": 2, "at": "q = (1/7, 0, −1/7)", "equivalent_wavevectors": 2, "frequency_cm-1": 29, "speed_km_per_s": 4.7, "lifetime_ps": 7.2, "percent_of_heat": 1.9}, {"branch": 4, "at": "q = (0, 0, 1/7)", "equivalent_wavevectors": 2, "frequency_cm-1": 57, "speed_km_per_s": 6.8, "lifetime_ps": 3.0, "percent_of_heat": 1.6}, {"branch": 4, "at": "q = (1/7, 0, −1/7)", "equivalent_wavevectors": 2, "frequency_cm-1": 55, "speed_km_per_s": 6.7, "lifetime_ps": 2.8, "percent_of_heat": 1.5}, {"branch": 1, "at": "q = (1/7, 1/5, −1/7)", "equivalent_wavevectors": 4, "frequency_cm-1": 30, "speed_km_per_s": 3.9, "lifetime_ps": 4.5, "percent_of_heat": 1.5}, {"branch": 2, "at": "q = (1/7, 0, 0)", "equivalent_wavevectors": 2, "frequency_cm-1": 20, "speed_km_per_s": 2.7, "lifetime_ps": 18, "percent_of_heat": 1.5}], "heat_capacity_weighted_anharmonic_linewidth_percent_of_frequency": 5.8, "cubic_forces_at_classical_thermal_displacements_percent_of_harmonic": 14, "four_phonon_percent_of_heat_carrying_phonons_scattering": 23, "tunnelling_percent_of_conductivity": 26}, "structure": {"cell": {"a": 7.172, "b": 8.32, "c": 6.834, "beta": 117.61}, "sites": [["Zn", "4e", 0, 0.3109, 0.25], ["Mn", "4a", 0, 0, 0], ["P", "4e", 0, 0.6339, 0.25], ["O", "4e", 0, 0.0851, 0.25], ["O", "8f", 0.0171, 0.2617, 0.5751], ["O", "8f", 0.1847, 0.4898, 0.8542]], "relaxed_in": "r²SCAN+U (U = 1.7 eV on Mn)", "starting_structure": "a calculated one from the Materials Project"}, "ground_state": {"method": "r²SCAN+U", "program": "dft", "energy_above_hull_meV_per_atom": 25, "magnetic_order": "antiferromagnetic"}, "notes_on_the_results": {"notes": ["The conductivity would be 28% higher without four-phonon scattering, and 1% lower in the relaxation-time approximation.", "Our own correction for the longest sound waves, which phono3py's mesh samples poorly, gives 6% of the conductivity.", "The grains' walls are taken to scatter every phonon. The conductivity in grains includes 0.51 W/(m K) of tunnelling, which was calculated again with the walls' scattering added to the modes' widths. The values by axis within one grain include tunnelling.", "Tunnelling isn't calculated again for the mean values without four-phonon scattering and with one isotope of each element, but is held at 0.51 W/(m K).", "By the fitted force constants, the lowest optical mode at Γ is 22 cm⁻¹, moving the atoms mostly along a, with 51% of its kinetic energy on Zn and 40% on O (29% on O2 and 11% on O3); and the lowest mode of the waves that double the cell, at the zone-boundary point q = (1, 0, 0) ≡ (0, 1, 0), is 43 cm⁻¹, moving the atoms mostly along a, with 61% of its kinetic energy on Zn, 19% on O and 14% on Mn. Under 40 cm⁻¹ the fit can be off by tens of cm⁻¹, and can hide a weak instability. A mode can be low because its atoms are heavy, so these shares needn't show which atom is held most loosely.", "At 300 K its phonons are strongly damped. Heat then also shifts their frequencies, which is left out, and can change the value by a third or more.", "A separate calculation of its harmonic spectrum, by frozen waves, found no imaginary mode at its own wavevectors."]}, "run_times": {"this_property": ["Drawing of randomly displaced supercells: 2 s on 4 vCPUs (AMD EPYC).", "r²SCAN+U single point, 50 runs (spin-polarised): from 33 s (96 atoms, 6 k-points) to 3.6 min (160 atoms, 12 k-points) on 16 vCPUs (AMD EPYC), summing to 68 min.", "PBEsol+U single point, 2 runs (32 atoms, 32 k-points, spin-polarised): 24 to 25 s each on 4 vCPUs (AMD EPYC).", "PBEsol+U single point, 2 runs (32 atoms, spin-polarised): 18 s (120 k-points) and 21 s (128 k-points) on 16 vCPUs (AMD EPYC).", "PBEsol+U search for the lowest filling of the orbitals (32 atoms, 8 k-points, spin-polarised, light settings): 12 s on 4 vCPUs (AMD EPYC).", "PBEsol+U relaxation (32 atoms, 60 k-points, spin-polarised, 7 steps): 31 s on 16 vCPUs (AMD EPYC).", "PBEsol+U single point with band energies, 2 runs (32 atoms, 120 k-points, spin-polarised): 27 s (bands at 39 k-points) and 51 s (bands at 145 k-points) on 16 vCPUs (AMD EPYC).", "PBEsol+U DFPT permittivity and Born charges with their ground state (32 atoms, 72 k-points, further k-points of its own for the field's response, spin-polarised): 2.4 min on 16 vCPUs (AMD EPYC).", "phono3py and FourPhonon, phonon Boltzmann transport with three-phonon scattering and randomly sampled four-phonon processes, after a fit of force constants to given forces (16 atoms, 490 three-phonon q-points): 7.2 min on 16 vCPUs (AMD EPYC).", "Together these used 21 vCPU-hours."]}}